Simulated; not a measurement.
{"formula": "Sr3Hf2VO9", "space_group": "C2/m", "property": "relaxed structure and formation energy", "method": {"name": "r²SCAN+U (U = 1 eV on V)", "program": "dft", "known_error": "On oxides and halides with a U in our tests, it missed measured formation enthalpies by 0.03 eV per atom and volumes by 1% on average. Its competing phases and elements may have used one too. Put on one zero, their energies agreed within 0.13 meV per atom in nine of ten, but about one magnetic run in fifty ended in another state."}, "notes": ["A learned potential took the relaxation's first steps, and DFT finished it. No distortion of lower symmetry was looked for, except any that an order of spins or orbitals brings, so the crystal may be unstable against one.", "The values with spin–orbit coupling rest on a further run, with no atom moved and the spins started along c. All the others leave it out.", "The hull is built from a list of measured and predicted phases of these elements, in the same method. Most of those were relaxed by a learned potential and then loosely by DFT, which in a few left the potential's cell as it was.", "The energies of the metals with a U, and of O₂, F₂ and Cl₂, each have a shift that is fitted to measured formation enthalpies.", "A label such as Sr1 counts that element's sites, in the structure's order.", "The formation energy is relative to fcc Sr (ferromagnetic in r²SCAN, unlike the real metal; the moments lower that metal by about 8 meV per Sr atom), hcp Hf, V's fitted energy and O₂'s fitted energy.", "Our list of phases has no other structure of this formula, so none was compared.", "Its gap is called direct or indirect in the zone of the magnetic cell, which is twice as large as the crystal's primitive cell and folds its bands.", "In our tests on six oxides and oxyhalides of Ti or V with one d electron, the gap in r²SCAN with a U was 0.1 to 0.7 eV too narrow in three, but about 0.8 too wide in the three whose measured gaps are only 0.1 to 0.2 eV.", "r²SCAN+U can choose the wrong magnetic order, or give one to a crystal that really has none.", "A U can give moments to a compound with one d electron that really has none, as it does the metal SrVO₃, and VO₂, whose ions really pair.", "With a U, an order of the d orbitals can distort a crystal far more than it really does."], "caution": "Some of these results are doubtful; see the notes after them.", "structure": {"cell": {"a": 9.811, "b": 5.729, "c": 6.98, "beta": 91.06}, "sites": [["Sr", "2a", 0, 0, 0], ["Sr", "4i", 0.3338, 0, 0.3355], ["Hf", "4i", 0.3313, 0, 0.8251], ["V", "2c", 0, 0, 0.5], ["O", "2b", 0, 0.5, 0], ["O", "4e", 0.25, 0.25, 0], ["O", "4i", 0.143, 0, 0.6767], ["O", "8j", 0.0948, 0.2451, 0.3509]], "relaxed_in": "r²SCAN+U (U = 1 eV on V)", "before_relaxation": {"source": "a calculated one from the Alexandria database", "space_group": "P-3m1", "cell": {"a": 5.754, "c": 7.014}, "sites": [["Sr", "1a", 0, 0, 0], ["Sr", "2d", "1/3", "2/3", 0.3384], ["Hf", "2d", "1/3", "2/3", 0.8269], ["V", "1b", 0, 0, 0.5], ["O", "3e", 0.5, 0, 0], ["O", "6i", 0.1625, 0.8375, 0.6583]]}}, "values": {"formation_energy_eV_per_atom": -3.443, "energy_above_hull_meV_per_atom": 34, "band_gap_eV": 1.14, "gap_is_direct": true, "least_direct_gap_eV": 1.14, "density_g_per_cm3": 6.9, "volume_Å3_per_atom": 13.07, "magnetic_order": "antiferromagnetic", "kind_of_order_is_decided_in_this_method": true, "net_moment_μB_per_formula_unit": 0.0, "formation_energy_with_spin_orbit_eV_per_atom": -3.442, "band_gap_with_spin_orbit_eV": 1.14, "dimensions_of_bonding": 3, "is_polar": false, "nearest_neighbours_Å": {"V–O": 1.85, "Hf–O": 2.04, "Sr–O": 2.68}, "neighbours": {"Sr1 and Sr2": "12 O at 2.68 to 3.06 Å [SrO₁₂ cuboctahedron]", "Hf": "6 O (1 at 2.04, 4 at 2.05 and 1 at 2.10 Å) [HfO₆ octahedron, angles 87 to 94°]", "V": "6 O (2 at 1.85 and 4 at 1.99 Å) [VO₆ octahedron]", "O1 and O2": "2 Hf at 2.04 to 2.05 Å (180° apart) and 4 Sr at 2.84 to 2.88 Å", "O3 and O4": "1 V at 1.85 to 1.99 Å, 1 Hf at 2.05 to 2.10 Å (V–O–Hf 168 to 172°) and 4 Sr at 2.68 to 3.06 Å"}, "shortest_distances_of_other_pairs_Å": {"Sr–Hf": 3.42, "Sr–V": 3.48, "Hf–V": 3.93, "Sr–Sr": 3.95}, "lowest_mixture_of_other_formulas": [{"formula": "SrHfO3", "space_group": "Pnma", "share_of_atoms": 0.667, "formation_energy_eV_per_atom": -3.741, "structure_is_from": "the Materials Project"}, {"formula": "SrVO3", "space_group": "Cmmm", "share_of_atoms": 0.333, "formation_energy_eV_per_atom": -2.951, "structure_is_by_analogy": true}], "energy_above_that_mixture_meV_per_atom": 34}, "notes_on_the_results": {"notes": ["The crystal's relaxation began in space group P-3m1 with 15 atoms in the primitive cell, and didn't keep that symmetry.", "Through its 12 O, Sr1 shares faces with 6 Sr, 6 Hf and 2 V, and corners with 12 Sr. Through its 12 O, Sr2 shares faces with 6 Sr, 5 Hf and 3 V, and corners with 12 Sr. Through its 6 O, Hf shares faces with 8 Sr, and corners with 3 Hf (Hf–O–Hf 180°) and 3 V. Through its 6 O, V shares faces with 8 Sr, and corners with 6 Hf.", "Occupations of the d shells' natural orbitals, out of 1 for each spin, with U = 1 eV on V: V, majority 0.98, 0.36, 0.29, 0.22 × 2 and minority 0.32, 0.28, 0.18 × 2, 0.12.", "The electrons with a U may settle in several states, and this is the lowest that a search found in this cell. The orbitals with a U have less symmetry than the starting structure, and the atoms were free to follow."]}, "run_times": {"relaxation_and_ground_state": ["The learned potential PET-OMat, first guess at the structure, which DFT may not use (15 atoms): 8 s on 4 vCPUs (Intel Xeon).", "r²SCAN+U single point, 5 runs (15 atoms): from 17 s (4×4×4 k-mesh, spin-polarised) to 47 s (48 k-points, spin-polarised) on 4 vCPUs, summing to 2.6 min.", "r²SCAN+U single point, 14 runs (spin-polarised): from 12 s (30 atoms, 16 k-points, light settings) to 74 s (30 atoms, 112 k-points) on 16 vCPUs (AMD EPYC), summing to 5.6 min.", "r²SCAN+U search for the lowest filling of the orbitals, 3 runs (spin-polarised, light settings): from 51 s (30 atoms, 8 k-points) to 6.0 min (15 atoms, 18 k-points) on 4 vCPUs, summing to 9.9 min.", "r²SCAN+U relaxation, 4 runs (15 atoms, spin-polarised): from 28 s (5×5×5 k-mesh, 6 steps) to 48 s (96 k-points, 9 steps) on 16 vCPUs (AMD EPYC), summing to 2.5 min.", "r²SCAN+U single point with band energies, 3 runs (30 atoms, spin-polarised): from 24 s (18 k-points, bands at 13 k-points) to 2.1 min (112 k-points, bands at 112 k-points) on 16 vCPUs (AMD EPYC), summing to 3.6 min.", "r²SCAN+U+SOC single point with band energies (30 atoms, 18 k-points, bands at 13 k-points): 4.4 min on 16 vCPUs (AMD EPYC).", "Together these used 5.1 vCPU-hours."]}}